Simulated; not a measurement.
{"conductor": "Al (fcc)", "boundary": "Σ39 (752)[-111] symmetric tilt boundary", "disorientation_deg": 32.2, "series": ["The resistance of grain boundaries in Al (fcc): symmetric tilt about [-111]", "The resistance of the Σ39 (752)[-111] symmetric tilt boundary in cubic conductors"], "method": "Landauer transmission at zero bias between two semi-infinite perfect crystals, from plane-wave PAW DFT in our DFT code, in r²SCAN, PBEsol and LAK (the meta-GGA of Lebeda, Aschebrock and Kümmel), all on one structure. The junction's potential comes from a slab of 220 atoms, with about 15 Å or more of each crystal, k-points that span 38 Å or more, a Gaussian smearing of 0.1 eV and no search for lower electronic states. Each crystal's potential comes from a bulk run of its own. The plane waves fade out smoothly around 300 eV in r²SCAN, 300 eV in PBEsol and 570 eV in LAK. The conductance per area, G, is averaged over the electrons' energies at 300 K, with the atoms at rest, and is summed over 669 inequivalent k-points in r²SCAN, which the program refined. With G₁ and G₂ the perfect crystals' ballistic conductances, the specific resistance is 1/G − (1/G₁ + 1/G₂)/2, a formula that takes the arriving electrons' directions to be randomised. 1 fΩ m² is 10⁻¹⁵ Ω m². In r²SCAN, PBEsol and LAK we left out the program's second self-consistent run, at 300 K and on refined k-points.", "structure_found_by": "The clean boundary is flat, ordered and at 0 K. 1,075 trials on interatomic potentials, ranked by the learned potential PET-MAD, proposed its forms. r²SCAN relaxed the best in a periodic bicrystal, whose boundaries are about 14 Å apart, and this is the lowest that ended soundly, or the simplest that ties with it. It was then set between two perfect crystals at r²SCAN's lattice, which were held at the offset of that bicrystal's grains, and r²SCAN relaxed the 20 Å between them again, in a slab with about 7 Å or more of each.", "tests": "On 15 ordered grain boundaries in 11 conductors, 25 Å of each crystal in the slab changed the resistance by at most 0.5%. Relaxing a region about 10 Å thicker around each of those boundaries changed its resistance by at most 2%. As a second code, SIESTA with TBtrans repeated 200 of our smaller ordered boundaries in PBEsol, on the same structures and by the same formula. Of those, 95 had a guest, and 183 were drawn at random. It gave no result on 2 more. Our DFT code's whole resistance differed from SIESTA's by a median 1.3%, and by at most 20%.", "lab_check": "This method missed its lab check. As a share of what measured polycrystals show for each boundary crossed, which is itself uncertain by up to twofold, the median resistance of clean coincidence boundaries was about 90% in Al, 20% in Cu and 20% in Ni. Against less certain measurements it was about 50% in Au and 80% in Mo. Aluminium's coherent twin resisted 9 times as much as in its one measurement, in each of two programs. Earlier studies by this method missed too, as real boundaries in bulk metals resisted more than the calculated ones.", "results": {"r²SCAN": {"specific_resistance_fOhm_m2": 0.379, "conductance_per_fOhm_m2": 0.9099, "perfect_crystal's_ballistic_conductance_per_fOhm_m2": 1.39, "percent_of_channels_reflected": 34.5, "program's_estimate_of_the_k_sum's_error_in_the_conductance_percent": 0.7}, "PBEsol": {"specific_resistance_fOhm_m2": 0.329, "conductance_per_fOhm_m2": 0.9914, "perfect_crystal's_ballistic_conductance_per_fOhm_m2": 1.47, "percent_of_channels_reflected": 32.6, "program's_estimate_of_the_k_sum's_error_in_the_conductance_percent": 0.7}, "LAK": {"specific_resistance_fOhm_m2": 0.393, "conductance_per_fOhm_m2": 0.8863, "perfect_crystal's_ballistic_conductance_per_fOhm_m2": 1.36, "percent_of_channels_reflected": 34.9, "program's_estimate_of_the_k_sum's_error_in_the_conductance_percent": 0.7}}, "range_across_methods_as_percent_of_their_mean": 17.7, "resistivity_that_one_such_boundary_across_a_line_every_10_nm_would_add_uOhm_cm": {"r²SCAN": 3.79, "PBEsol": 3.29, "LAK": 3.93}, "copper_calculated_likewise": {"boundary": "Σ39 (752)[-111] symmetric tilt boundary", "specific_resistance_fOhm_m2": {"r²SCAN": 0.147, "PBEsol": 0.145, "LAK": 0.151}, "this_boundary's_over_that": {"r²SCAN": 2.6, "PBEsol": 2.3, "LAK": 2.6}}, "the_boundary": {"about": "In r²SCAN, for the clean boundary in the periodic bicrystal. A bond joins atoms within 3.41 Å. An atom is disturbed if its neighbours lie, as a root mean square, over a tenth of the shortest bond from their places in either grain.", "lattice_constants_A": [3.995, 3.995, 3.995], "energy_J_m2": 0.665, "excess_volume_A3_per_A2": 0.42, "repeat's_area_A2": 70.5, "the_boundary's_plane_is": "no mirror or glide plane", "disturbed_atoms_per_nm2": 32.6, "net_bonds_missing_per_nm2": 15.6, "shortest_distances_A": {"bicrystal": {"Al–Al": 2.55}, "bulk": {"Al–Al": 2.82}}}, "its_electrons": {"method": "r²SCAN", "percent_reflected_at_0.15_eV_below_the_Fermi_level_at_it_and_0.15_eV_above": [33, 35, 34]}, "structure": {"repeat_in_the_plane_A": [[6.9189, 0.0, 0.0], [0.0, 10.1844, 0.0]], "lower_crystal": {"fills_the_heights_below_A": 4.229, "vectors_A": [[6.9189, 0.0, 0.0], [0.0, 10.1844, 0.0], [2.3063, -4.3088, 0.2262]], "atoms_A": [["Al", 4.509, 4.297, 7.282]]}, "atoms_between_A": [["Al", 2.206, 9.391, 4.339], ["Al", 4.512, 5.081, 4.571], ["Al", 6.826, 0.772, 4.799], ["Al", 2.208, 6.641, 5.025], ["Al", 4.516, 2.33, 5.255], ["Al", 6.824, 8.208, 5.47], ["Al", 2.217, 3.897, 5.708], ["Al", 4.525, 9.775, 5.928], ["Al", 6.83, 5.459, 6.158], ["Al", 2.222, 1.157, 6.389], ["Al", 4.523, 7.032, 6.612], ["Al", 6.836, 2.724, 6.836], ["Al", 2.225, 8.607, 7.039], ["Al", 4.53, 4.286, 7.29], ["Al", 6.834, 10.164, 7.498], ["Al", 2.214, 5.848, 7.734], ["Al", 4.528, 1.548, 7.968], ["Al", 6.833, 7.423, 8.168], ["Al", 2.235, 3.11, 8.428], ["Al", 4.547, 8.996, 8.649], ["Al", 6.837, 4.67, 8.878], ["Al", 2.224, 0.366, 9.106], ["Al", 4.512, 6.236, 9.321], ["Al", 6.834, 1.937, 9.524], ["Al", 2.224, 7.846, 9.707], ["Al", 4.534, 3.508, 10.043], ["Al", 6.854, 9.377, 10.242], ["Al", 2.214, 5.044, 10.47], ["Al", 4.531, 0.763, 10.688], ["Al", 6.806, 6.632, 10.839], ["Al", 2.245, 2.307, 11.132], ["Al", 4.542, 8.214, 11.35], ["Al", 6.83, 3.864, 11.601], ["Al", 2.224, 9.841, 11.94], ["Al", 4.476, 5.497, 12.111], ["Al", 6.854, 1.218, 12.211], ["Al", 2.206, 7.14, 12.282], ["Al", 4.555, 2.661, 12.824], ["Al", 6.831, 8.536, 12.97], ["Al", 2.232, 4.025, 13.262], ["Al", 4.605, 10.124, 13.398], ["Al", 0.016, 5.827, 13.439], ["Al", 2.565, 6.286, 14.656], ["Al", 0.252, 0.417, 14.685], ["Al", 4.741, 4.673, 14.735], ["Al", 2.453, 8.993, 14.743], ["Al", 0.089, 3.12, 14.811], ["Al", 2.763, 1.668, 14.92], ["Al", 5.006, 7.523, 14.959], ["Al", 0.148, 5.859, 16.033], ["Al", 4.744, 10.172, 16.086], ["Al", 2.377, 4.139, 16.254], ["Al", 0.147, 8.595, 16.508], ["Al", 4.742, 2.714, 16.678], ["Al", 2.431, 7.124, 17.106], ["Al", 0.142, 1.236, 17.21], ["Al", 4.68, 5.505, 17.392], ["Al", 2.422, 9.843, 17.565], ["Al", 0.1, 3.886, 17.87], ["Al", 4.75, 8.223, 18.07], ["Al", 2.441, 2.325, 18.307], ["Al", 0.111, 6.665, 18.618], ["Al", 4.741, 0.783, 18.767], ["Al", 2.413, 5.072, 18.992], ["Al", 0.129, 9.406, 19.217], ["Al", 4.729, 3.523, 19.429], ["Al", 2.435, 7.864, 19.718], ["Al", 0.122, 1.957, 19.919], ["Al", 4.722, 6.264, 20.133], ["Al", 2.428, 0.393, 20.352], ["Al", 0.119, 4.695, 20.588], ["Al", 4.748, 9.017, 20.805], ["Al", 2.434, 3.134, 21.033], ["Al", 0.122, 7.452, 21.289], ["Al", 4.735, 1.572, 21.489], ["Al", 2.422, 5.875, 21.716], ["Al", 0.119, 0.006, 21.945], ["Al", 4.733, 4.312, 22.16], ["Al", 2.433, 8.628, 22.4], ["Al", 0.122, 2.745, 22.621], ["Al", 4.728, 7.053, 22.846], ["Al", 2.421, 1.179, 23.067], ["Al", 0.111, 5.484, 23.298], ["Al", 4.725, 9.799, 23.521], ["Al", 2.42, 3.925, 23.747], ["Al", 0.113, 8.239, 23.981], ["Al", 4.721, 2.361, 24.204], ["Al", 2.415, 6.668, 24.431]], "upper_crystal": {"fills_the_heights_above_A": 24.547, "vectors_A": [[-6.9189, 0.0, 0.0], [0.0, -10.1844, 0.0], [-2.3063, 4.3088, 0.2262]], "atoms_A": [["Al", 2.41, 5.888, 21.72]]}}, "run_times": ["r²SCAN relaxation between two leads, in our DFT code (150 atoms): 9 s on one H100.", "r²SCAN transmission in our DFT code (220 atoms): 160 s on one H100.", "PBEsol transmission in our DFT code (220 atoms): 148 s on one H100.", "LAK transmission in our DFT code (220 atoms): 348 s on one H100."]}